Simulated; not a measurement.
{"formula": "K2ReCl4F2", "space_group": "I4/mmm", "property": "magnetocrystalline anisotropy and orbital moments", "method": {"name": "r²SCAN with spin–orbit coupling, in the projected form, by second variation", "program": "dft", "known_error": "On insulators with first-row d³ or high-spin d⁵ ions in our tests, it missed the measured anisotropy by up to 0.35 meV per magnetic atom. On eight of those in the DFT code, second variation missed by up to 0.13 meV, which was half of that crystal's measured value, and gave the wrong sign for one with a tiny anisotropy. r²SCAN has no unique form for spins that can tilt. On 60 random magnets with small cells, in the DFT code but with older PAW data and coarser k-meshes, the spin–orbit part in its multicollinear form, which we trust less, differed from the projected form's by a median of 21%, and had the other sign for 6. In the projected form, second variation came within 10% of self-consistent runs for 56 of the 58 of those that had both."}, "notes": ["In the calculated order, spins are opposed in half of the Re–Re pairs at 6.52 Å and in all at 6.82 Å. The real crystal's pattern can be another.", "With so heavy an element, second variation can be a third off a self-consistent result.", "With 4d and 5d ions we have set three insulators against measurements, whose sizes are uncertain by a factor of two or three. For SrRu₂O₆ and NaOsO₃ r²SCAN gave the measured easy axis, but a smaller size, by up to about five times, or fifteen with canting left out. For (NH₄)₂ReF₆, with rubidium standing in for its ammonium, it gave about twice the size that a powder's susceptibility suggests, and the other sign.", "The anisotropy is for 0 K, and includes the dipolar energy. We haven't tested the orbital moments against measurements.", "The remaining notes are on the crystal's structure and ground state.", "Without a U, the gap in r²SCAN+rVV10 of a compound with moments on an open d shell can be several times too narrow.", "The magnetic orders were compared without spin–orbit coupling, which is strong on Re, and can change which is lowest.", "r²SCAN+rVV10 can choose the wrong magnetic order, or give one to a crystal that really has none."], "values": {"anisotropy_constant_MJ_per_m3": 1.92, "anisotropy_energy_meV_per_magnetic_atom": 2.5, "easy_axis": "c", "hard_axis": "[110]", "direction_is_clear_of_the_known_error": true, "orbital_moments_μB": {"spins along c": {"Re": -0.113, "Cl": 0.015, "F": -0.005}, "spins along [1 −1 0]": {"Re": -0.152, "Cl": 0.006, "F": 0.014}}}, "structure": {"cell": {"a": 6.816, "c": 8.786}, "sites": [["K", "4d", 0, 0.5, 0.25], ["Re", "2a", 0, 0, 0], ["Cl", "8h", 0.2452, 0.2452, 0], ["F", "4e", 0, 0, 0.2217]], "relaxed_in": "r²SCAN+rVV10", "starting_structure": "a calculated one, made by putting other elements into a structure from the Materials Project or the Crystallography Open Database and relaxing it with the learned potential PET-OMat"}, "ground_state": {"method": "r²SCAN+rVV10", "program": "dft", "energy_above_hull_meV_per_atom": 36, "magnetic_order": "antiferromagnetic"}, "notes_on_the_results": {"notes": ["Spin–orbit coupling is added to the collinear state by second variation. In r²SCAN the spin moments within atomic spheres are Re ±1.37, Cl ±0.04, F ±0.11 μB. Without spin–orbit coupling, and on a rough k-mesh, the gap is about 1.6 eV.", "The easiest direction is c. Spins along [1 −1 0] cost 2.45 meV per magnetic atom more, and along [110], the hardest, 2.57. The barrier between the first two is K = 1.92 MJ/m³. The order has less symmetry than the crystal, and this is for the domain whose spins are reversed by the shortest step along [1 −1 1] and kept by that along [111].", "In meV per magnetic atom, the energy along [1 −1 0] less that along c is made of +2.43 from spin–orbit coupling in second variation and +0.02 from the dipolar fields between the atoms (without a sample's shape). Half the change in each element's spin–orbit energy is K −0.01, Re +4.09, Cl +0.32, F −0.29. That splits what two elements cause together equally between them, and would add up to the first part if second order were exact. Here the shares add up to +4.11, which is far from it, so they are at best a rough guide to which element causes the anisotropy.", "Orbital moments are means over a site's atoms, projected on orthogonalised (Löwdin) atomic orbitals, in second variation, and positive where parallel to the atom's spin.", "The dipolar part is summed over the spin density of the run without spin–orbit coupling. It leaves out each atom's field on itself, taking an atom to be all the points that lie nearest to it. With touching spheres as the atoms, it would be +0.01 meV per magnetic atom, in place of +0.02.", "In its projected form, r²SCAN sees the spin density only along the direction that is being tested, so a tilt of the spins away from that direction has no exchange field.", "By the DFT code's own check, second variation's spin–orbit part may be off even in sign, through terms of higher order in the coupling or too coarse a k-mesh.", "The finest k-mesh has 256 points, with a smearing of 0.05 eV. The directions are compared by their free energies at that smearing. The PAW data and the cutoff, of 627 eV, are the defaults of the DFT code."]}, "run_times": {"this_property": ["r²SCAN single point (18 atoms, 32 k-points, spin-polarised): 32 s on 4 vCPUs (Intel Xeon).", "NumPy and SciPy, dipolar sum over the spin density: 20 s on 4 vCPUs (Intel Xeon).", "r²SCAN single point with force-theorem magnetic anisotropy, continued from the converged state, 2 runs (18 atoms, 32 k-points, spin-polarised): 1.9 min and 5.4 min (256-point k-mesh for the non-self-consistent bands) on 4 vCPUs (Intel Xeon).", "Together these used 33 vCPU-minutes."]}}